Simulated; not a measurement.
{"formula": "Cu6NbVTe8", "space_group": "P-42m", "property": "point defect", "of": {"defect": "Ti on Nb's site"}, "method": {"name": "HSE06 supercell at one k-point, with the atoms held where r²SCAN+rVV10 left them after a search in PBEsol, and corrected for its size", "program": "VASP 6.6.1, with our DFT code for the band gap and the permittivities, and pydefect 0.10.1 for the correction"}, "notes": ["Charges from +1 to −1 were calculated, in a supercell of 64 atoms whose images lie 11.8 Å apart. There, at one mean-value k-point, away from Γ, VASP relaxed eight defect structures with PBEsol, and then, with r²SCAN+rVV10, the best at each charge that the defect held. A relaxation stops, often at its first step in the second functional, once it is predicted to gain under 4 meV more in the first or 8 meV in the second, and that gain is counted. One that runs out of steps may have up to 50 meV left. The size correction (after Kumagai and Oba) uses a static permittivity of 10.5 to 10.6 by axis.", "Where Ti has a partly filled d or f shell, its levels are less sure, since its structures and spins come from semilocal functionals, and a hybrid too can misplace such a shell.", "Only the nearest neighbours are listed, so longer bonds may be left out.", "A shallow level's depth isn't the hybrid's own, since the model takes its mass and permittivity from the study in r²SCAN.", "The remaining notes are on the crystal's structure and ground state.", "r²SCAN+rVV10 puts Cu's and Ag's filled d levels too high, so such a compound's gap is typically 0.6 to 1.1 eV too narrow, and can close."], "caution": "Some of these results are doubtful; see the notes after them.", "structure": {"cell": {"a": 5.877, "c": 11.739}, "sites": [["Cu", "2e", 0.5, 0, 0], ["Cu", "2f", 0.5, 0, 0.5], ["Cu", "2g", 0, 0, 0.2506], ["Nb", "1a", 0, 0, 0], ["V", "1c", 0, 0, 0.5], ["Te", "4n", 0.252, 0.252, 0.3745], ["Te", "4n", 0.2606, 0.2606, 0.8691]], "relaxed_in": "r²SCAN+rVV10", "starting_structure": "a guess, made by putting other elements into another crystal's structure, and relaxing or resizing it with learned potentials"}, "values": {"host_band_gap_eV": 1.35, "stable_charges": [0, -1], "transition_levels": [{"charges": "0/-1", "above_valence_band_eV": 0.07, "below_conduction_band_eV": 1.29, "kind": "shallow acceptor"}]}, "ground_state": {"method": "r²SCAN+rVV10", "program": "our DFT code", "energy_above_hull_meV_per_atom": 0, "magnetic_order": "none"}, "notes_on_the_results": {"notes": ["VASP then ran HSE06 on two of the defect's structures and on the perfect cell, with the atoms held. Those are the states that were stable in r²SCAN or might become so, with any other spin that lay lowest in PBEsol but that neither of the two could hold, and the hybrid hasn't tested any other charge. The valence-band top is the perfect cell's highest level, moved by r²SCAN's step from its k-point to the true top, and the gap of 1.4 eV is HSE06's by our DFT code. These values leave out spin–orbit coupling, which narrows the ground state's gap by 0.08 eV.", "As the Fermi level rises through the gap, the defect's charge goes from 0 to −1. (0/−1) is shallow: no deeper state of its hole was found, and a hydrogen-like model with a calculated band mass of 0.54 free-electron masses binds it by roughly 0.065 eV. No positive state was found to be stable in the gap.", "Counting from the valence-band top, the study from r²SCAN+rVV10's energies, in the same gap, has (0/−1) shallow, about 0.065 eV from the valence-band top by a hydrogen-like model.", "At a charge of −1, it has 4 Te at 2.64 Å and 6 Cu at 2.93 Å, where Nb had 4 Te at 2.66 Å and 6 Cu at 2.94 Å.", "In HSE06 some of the charge is in a band at a charge of 0, so that state is left out.", "These further numbers aren't settled. A state at a charge of 0 isn't counted, since some of the charge is in a band. If it is counted, then by HSE06's own states, at 0 and −1, (0/−1) lies 0.03 eV above the valence-band top. The energy of so spread a hole depends on the cell. At its one k-point, the perfect crystal's highest filled level lies 0.27 eV below the valence-band top, and the hole gains up to 0.08 eV by exchange with itself."], "on_the_method": {"known_error": "Only two deep acceptors' levels were checked, which were 0.06 and 0.13 eV deeper than measured."}}, "run_times": {"this_property": ["Our DFT code, r²SCAN single point, 2 runs (16 atoms): 22 s (32 k-points) and 39 s (100 k-points) on 4 vCPUs (AMD EPYC).", "Our DFT code, r²SCAN single point with band energies (16 atoms, 64 k-points, bands at 59 k-points): 23 s on 16 vCPUs (AMD EPYC).", "Our DFT code, r²SCAN single point with band energies, 2 runs (16 atoms): 32 s (64 k-points, bands at 13 k-points) and 33 s (75 k-points, bands at 4 k-points) on 4 vCPUs (AMD EPYC).", "Our DFT code, HSE06 single point with band energies (16 atoms, 75 k-points, bands at 5 k-points): 3.9 min on 32 vCPUs (AMD EPYC).", "Our DFT code, r²SCAN DFPT Γ-point phonons, permittivity and Born charges with their ground state (16 atoms, 64 k-points, further k-points of its own for the field's response): 2.1 min on 16 vCPUs (AMD EPYC).", "pydefect, finite-size charge corrections, 9 runs: 2 to 3 s each on 4 vCPUs, summing to 20 s.", "Its runs, timed or not, include those on the perfect crystal, and the semilocal search for the defect's structures."]}}